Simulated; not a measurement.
{"formula": "C24H35I2NO5", "space_group": "P1", "property": "orbital make-up of the electronic states", "method": {"name": "r²SCAN+rVV10, with Löwdin's projections of the states", "program": "our DFT code", "known_error": "In our tests on 61 crystals, our DFT code and VASP agreed within 0.05 eV on a centre and 1 point on a share nine times in ten, but another choice of orbitals often changes a share by 10 to 60% of itself, and typically moves a centre by 0.1 eV, or by 0.3 for an early metal's d and 0.7 for a metal's p."}, "notes": ["Our DFT code projects the states on free atoms' orbitals, made orthogonal by Löwdin's method, and our own script averages over energy, so counts and shares are approximate.", "A shell's centre is the mean energy of the middle 80% of its filled states, over all its element's atoms, and its marks are the means around their 10% and 90% points. Its count includes its share of the bonds, so a formally empty shell has one too.", "Energies are from the valence-band top, and states are counted down to −12 eV. A shell may have gaps between its marks, so its centre is a mean and needn't be a level. Weight in a distant band can pull a mark far out, and the centre too.", "The shares of the highest filled and the lowest empty state are means over any states that are degenerate with them. Those within 0.3 eV can differ, since a flatter band nearby can outweigh that state.", "The rest of the states lies in shells that aren't named, such as most elements' outer s, or in no orbital, as between the atoms.", "These states are calculated without spin–orbit coupling, which would split I 5p.", "The remaining notes are on the crystal's structure and ground state.", "In a crystal of molecules, the gap in r²SCAN+rVV10 was typically 35 to 45% narrower than by G₀W₀ in our tests.", "With spin–orbit coupling a gap in r²SCAN+rVV10 is usually too narrow, so it needn't be nearer the real one than the gap without."], "caution": "Some of these results are doubtful; see the notes after them.", "structure": {"cell": {"a": 8.249, "b": 8.7, "c": 9.551, "alpha": 97.54, "beta": 101.22, "gamma": 95.69}, "sites": [["C", "1a", 0, 0, 0], ["C", "1a", 0.0017, 0.9401, 0.1429], ["C", "1a", 0.0762, 0.7521, 0.2994], ["C", "1a", 0.1519, 0.865, 0.2133], ["C", "1a", 0.1921, 0.117, 0.5263], ["C", "1a", 0.2298, 0.9615, 0.4585], ["C", "1a", 0.264, 0.5198, 0.9252], ["C", "1a", 0.3264, 0.6145, 0.8367], ["C", "1a", 0.3404, 0.536, 0.0707], ["C", "1a", 0.3735, 0.9003, 0.5495], ["C", "1a", 0.4656, 0.7245, 0.8936], ["C", "1a", 0.4779, 0.6474, 0.1277], ["C", "1a", 0.5432, 0.7417, 0.039], ["C", "1a", 0.6044, 0.5471, 0.5749], ["C", "1a", 0.6455, 0.2752, 0.4837], ["C", "1a", 0.673, 0.9667, 0.236], ["C", "1a", 0.6875, 0.8689, 0.0966], ["C", "1a", 0.7248, 0.4441, 0.5219], ["C", "1a", 0.8461, 0.4413, 0.3063], ["C", "1a", 0.8505, 0.5257, 0.1748], ["C", "1a", 0.876, 0.7296, 0.9592], ["C", "1a", 0.8895, 0.465, 0.6303], ["C", "1a", 0.8944, 0.7013, 0.225], ["C", "1a", 0.912, 0.8654, 0.8801], ["H", "1a", 0.0928, 0.1592, 0.4541], ["H", "1a", 0.1454, 0.6525, 0.3157], ["H", "1a", 0.1552, 0.1046, 0.6283], ["H", "1a", 0.157, 0.4322, 0.8817], ["H", "1a", 0.2161, 0.8105, 0.134], ["H", "1a", 0.2673, 0.6031, 0.7233], ["H", "1a", 0.3036, 0.2024, 0.5495], ["H", "1a", 0.2907, 0.4618, 0.1391], ["H", "1a", 0.3491, 0.8957, 0.6571], ["H", "1a", 0.3885, 0.7837, 0.4997], ["H", "1a", 0.4889, 0.978, 0.5605], ["H", "1a", 0.5133, 0.8007, 0.8256], ["H", "1a", 0.4877, 0.5328, 0.4947], ["H", "1a", 0.5341, 0.66, 0.2418], ["H", "1a", 0.5421, 0.2598, 0.3902], ["H", "1a", 0.55, 0.0057, 0.2172], ["H", "1a", 0.5768, 0.5124, 0.6744], ["H", "1a", 0.5981, 0.2439, 0.5766], ["H", "1a", 0.6574, 0.6702, 0.5958], ["H", "1a", 0.6809, 0.9029, 0.3276], ["H", "1a", 0.689, 0.9471, 0.0161], ["H", "1a", 0.7358, 0.1974, 0.4621], ["H", "1a", 0.7233, 0.5006, 0.1087], ["H", "1a", 0.7642, 0.0708, 0.265], ["H", "1a", 0.7644, 0.6484, 0.9094], ["H", "1a", 0.799, 0.9018, 0.8201], ["H", "1a", 0.8189, 0.7351, 0.3022], ["H", "1a", 0.8654, 0.4296, 0.7308], ["H", "1a", 0.9011, 0.3769, 0.0291], ["H", "1a", 0.9321, 0.1009, 0.9952], ["H", "1a", 0.945, 0.5873, 0.6516], ["H", "1a", 0.977, 0.3924, 0.5918], ["H", "1a", 0.9811, 0.6632, 0.9771], ["H", "1a", 0.9766, 0.0291, 0.2242], ["H", "1a", 0.9891, 0.8327, 0.8032], ["O", "1a", 0.0818, 0.8517, 0.4314], ["O", "1a", 0.2673, 0.972, 0.3175], ["O", "1a", 0.7525, 0.5075, 0.3896], ["O", "1a", 0.9163, 0.3279, 0.3246], ["O", "1a", 0.9645, 0.4661, 0.0981], ["N", "1a", 0.8586, 0.805, 0.1073], ["I", "1a", 0.246, 0.092, 0.9732], ["I", "1a", 0.6296, 0.2253, 0.8856]], "relaxed_in": "r²SCAN+rVV10", "starting_structure": "a measured one from the Crystallography Open Database"}, "values": {"filled_shells": {"C 2p": {"electrons_per_atom": 2.8, "centre_eV": -5.3, "lower_mark_eV": -9.1, "upper_mark_eV": -2.4}, "H 1s": {"electrons_per_atom": 0.7, "centre_eV": -5.41, "lower_mark_eV": -9.5, "upper_mark_eV": -3.2}, "O 2p": {"electrons_per_atom": 4.5, "centre_eV": -4.33, "lower_mark_eV": -9.0, "upper_mark_eV": -1.4}, "N 2p": {"electrons_per_atom": 2.9, "centre_eV": -7.12, "lower_mark_eV": -11.0, "upper_mark_eV": -3.8}, "I 5p": {"electrons_per_atom": 5.3, "centre_eV": -0.62, "lower_mark_eV": -2.8, "upper_mark_eV": 0.0}}, "shares_within_0.3_eV_of_the_valence_band_top_percent": {"I 5p": 90, "C 2p": 5, "O 2p": 2, "H 1s": 1, "the rest": 2}, "shares_within_0.3_eV_of_the_conduction_band_bottom_percent": {"C 2p": 66, "I 5p": 16, "H 1s": 4, "N 2p": 1, "O 2p": 1, "the rest": 13}, "shares_of_the_highest_filled_state_percent": {"I 5p": 89, "C 2p": 6, "O 2p": 2, "H 1s": 1, "the rest": 2}, "shares_of_the_lowest_empty_state_percent": {"C 2p": 69, "I 5p": 13, "H 1s": 3, "N 2p": 1, "the rest": 13}}, "ground_state": {"method": "r²SCAN+rVV10", "program": "our DFT code", "energy_above_hull_meV_per_atom": 167, "magnetic_order": "none"}, "notes_on_the_results": {"notes": ["What a shell has below the lowest energy that is counted, as in the 2s bands of N, O and F, is left out, so its count can be short. That limit may run through a band here, so the marks and centres of N 2p may depend on it."]}, "run_times": {"this_property": ["Our DFT code, r²SCAN+rVV10 single point with density of states (67 atoms, 3×3×3 k-mesh, 294-point k-mesh for the density of states): 4.4 min on 16 vCPUs (AMD EPYC)."]}}